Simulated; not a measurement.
{"material": "Hf₂Pd on diamond(001)", "family": "contacts to diamond", "design": {"semiconductor": "diamond", "face": "(001)", "contact": "Hf2Pd", "termination": null}, "name": "Hf₂Pd on diamond(001)", "semiconductor": "diamond", "semiconductor_face": "(001)", "contact": "Hf2Pd", "contact_structure": "relaxed from COD 1522586", "contact_space_group": "I4/mmm", "spin": "none, so any magnetic order is left out", "terminating_element": null, "segregated_element": null, "method": "Periodic cells of alternating semiconductor and contact, each with two interfaces and its own orientation of the contact, which takes the strain. The learned potential PET-MAD chose each cell's endings and arrangement. Our DFT code then relaxed all but the semiconductor's middle in r²SCAN (PAW, 480 eV). A barrier joins r²SCAN's Fermi level to the bulk's HSE06 band edges through the electrostatic potential in that middle, with spin–orbit coupling in the valence edge. It and the interface energy are means of the cell's two interfaces. The interface energy is against the bulk semiconductor and the strained contact, whose strain energy is the learned potential's, at the chemical potentials given, which are in the middle of any range that is left free, and against the pure element for any added atoms. That with no reservoir has each cell at the potentials that favour it least, of those that the two crystals allow. A relaxation has settled once its forces are under 0.12 eV/Å and the next step promises under 0.03 eV, or once they are under 0.35 eV/Å and two steps have gained under 0.03 eV.", "check_against_measurements": {"summary": "This method failed its comparison with measurements on such contacts. Against published hole barriers of 38 contacts on bare or terminated diamond, it was 0.62 eV off (root mean square), and 0.31 eV too high on average. The difference between two contacts or terminations was 0.66 eV off, which ties with the 0.67 eV of predicting none. Compounds and interface energies are unchecked. That comparison came before terminated faces were made to keep their order, and a rerun of most of those cases was no better. The calculated gap is 5.30 eV, against a measured 5.47 (as quoted by Baumann and Nemanich, Journal of Applied Physics 83, 2072, 1998). So these values are this method's, and aren't known to be a real contact's.", "properties": {}}, "notes": ["every interface is clean and at 0 K; the search lets the outer 3 to 4 Å of each crystal mix, which for a reactive metal can take up most or all of the contact, as that may be only 11 Å thick", "the search is short and can miss the lowest arrangement, and the barriers have no image lowering or band bending", "the k-mesh is shifted to leave out the zone's centre, so states at a band's very edge aren't sampled; a negative barrier means that the Fermi level lies in the band, and its size is rough", "VASP supplied the band edges' small steps from the k-mesh to the true extrema, and the spin–orbit shift"], "electron_barrier_eV": 3.87, "hole_barrier_eV": 1.43, "hse06_band_gap_eV": 5.3, "interface_energy_J_per_m2": 2.84, "interface_energy_with_no_reservoir_J_per_m2": 2.9, "values_are": "means over the cells", "cells_without_a_result": 0, "barrier_standard_error_eV": 0.31, "barrier_standard_error_is": "from these cells' scatter", "chemical_potentials_against_the_elements_eV": {"C": 0.0, "Hf": -0.39, "Pd": -0.78}, "cells": [{"contact_face": "(001)", "contact_strains_percent": [3.3, 3.3], "area_angstrom2": 57.1, "formula": "C189Hf32Pd15", "electron_barrier_eV": 3.56, "hole_barrier_eV": 1.74, "interface_energy_J_per_m2": 2.69, "k_mesh": [4, 4, 1], "largest_force_eV_per_angstrom": 0.289, "relaxation_settled": true, "thickest_mixed_layer_angstrom": 0.0, "contact_atoms": 47, "contact_atoms_over_3.6_angstrom_from_the_semiconductors": 33, "structure_from_the_learned_potential": {"lattice_angstrom": [[7.553, 0.0, 0.0], [0.0, 7.553, 0.0], [-2.691, 0.16, 34.888]], "species": ["Hf", "Hf", "Hf", "Hf", "Hf", "Pd", "Pd", "Pd", "Pd", "Pd", "Hf", "Hf", "Hf", "Hf", "Hf", "Hf", "C", "C", "C", "C", "C", "C", "C", "C", "C", "C", "C", "C", "C", "C", "C", "C", "C", "C", "C", "C", "C", "C", "C", "C", "C", "C", "C", "C", "C", "C", "C", "C", "C", "C", "C", "C", "C", "C", "C", "C", "C", "C", "C", "C", "C", "C", "C", "C", "C", "C", "C", "C", "C", "C", "C", "C", "C", "C", "C", "C", "C", "C", "C", "C", "C", "C", "C", "C", "C", "C", "C", "C", "C", "C", "C", "C", "C", "C", "C", "C", "C", "C", "C", "C", "C", "C", "C", "C", "C", "C", "C", "C", "C", "C", "C", "C", "C", "C", "C", "C", "C", "C", "C", "C", "C", "C", "C", "C", "C", "C", "C", "C", "C", "C", "C", "C", "C", "C", "C", "C", "C", "C", "C", "C", "C", "C", "C", "C", "C", "C", "C", "C", "C", "C", "C", "C", "C", "C", "C", "C", "C", "C", "C", "C", "C", "C", "C", "C", "C", "C", "C", "C", "C", "C", "C", "C", "C", "C", "C", "C", "C", "C", "C", "C", "C", "C", "C", "C", "C", "C", "C", "C", "C", "C", "C", "C", "C", "C", "C", "C", "C", "C", "C", "C", "C", "C", "C", "C", "C", "Hf", "Hf", "Hf", "Hf", "Hf", "Hf", "Pd", "Pd", "Pd", "Pd", "Pd", "Hf", "Hf", "Hf", "Hf", "Hf", "Hf", "Hf", "Hf", "Hf", "Hf", "Pd", "Pd", "Pd", "Pd", "Pd", "Hf", "Hf", "Hf", "Hf", "Hf"], "cartesian_positions_angstrom": [[0.002, 7.373, -14.046], [1.547, 4.272, -13.867], [6.047, 2.916, -13.89], [3.028, 1.319, -13.846], [4.551, 5.867, -13.776], [2.026, 6.574, -12.578], [0.628, 2.014, -12.464], [5.562, 0.643, -12.476], [3.804, 3.523, -12.39], [6.991, 5.223, -12.394], [3.691, 0.009, -10.744], [0.07, 7.523, -10.617], [5.468, 2.366, -10.262], [2.137, 2.365, -10.253], [5.401, 5.216, -10.25], [2.122, 5.156, -10.23], [3.784, 3.783, -9.058], [3.801, 1.299, -8.981], [3.768, 6.273, -8.972], [6.744, 3.775, -8.865], [0.812, 3.776, -8.856], [6.756, 1.23, -8.792], [6.745, 6.322, -8.792], [0.808, 1.231, -8.78], [0.804, 6.309, -8.783], [3.782, 0.006, -8.124], [3.787, 2.531, -8.117], [3.776, 5.035, -8.112], [6.387, 5.026, -8.005], [6.395, 2.523, -7.998], [1.165, 2.526, -7.993], [1.163, 5.03, -7.989], [1.159, -0.004, -7.958], [6.398, 0.001, -7.963], [2.494, 7.548, -7.186], [5.067, 7.547, -7.187], [5.066, 2.528, -7.163], [2.496, 2.536, -7.168], [5.065, 5.04, -7.17], [2.495, 5.027, -7.16], [0.002, 2.526, -7.006], [-0.003, 5.031, -7.011], [7.555, -0.003, -6.979], [2.512, 6.288, -6.267], [2.508, 3.781, -6.261], [2.512, 1.264, -6.286], [5.044, 1.257, -6.278], [5.049, 3.786, -6.266], [5.043, 6.292, -6.263], [-0.004, 3.782, -6.159], [0.002, 6.288, -6.149], [7.555, 1.262, -6.162], [3.773, 6.296, -5.368], [3.779, 3.771, -5.371], [3.778, 1.263, -5.385], [1.269, 3.773, -5.324], [1.273, 1.268, -5.328], [6.285, 6.292, -5.314], [1.273, 6.289, -5.314], [6.284, 3.773, -5.317], [6.287, 1.264, -5.328], [3.778, 7.562, -4.472], [3.775, 5.031, -4.471], [3.78, 2.512, -4.469], [1.272, 2.521, -4.435], [6.283, 5.032, -4.437], [1.273, 7.557, -4.443], [6.279, 7.56, -4.441], [6.28, 2.513, -4.437], [1.271, 5.028, -4.438], [0.0, 0.0, -3.561], [0.0, 2.518, -3.561], [0.0, 5.036, -3.561], [2.518, 0.0, -3.561], [2.518, 2.518, -3.561], [2.518, 5.036, -3.561], [5.036, 0.0, -3.561], [5.036, 2.518, -3.561], [5.036, 5.036, -3.561], [0.0, 1.259, -2.67], [0.0, 3.777, -2.67], [0.0, 6.294, -2.67], [2.518, 1.259, -2.67], [2.518, 3.777, -2.67], [2.518, 6.294, -2.67], [5.036, 1.259, -2.67], [5.036, 3.777, -2.67], [5.036, 6.294, -2.67], [1.259, 6.294, -1.78], [1.259, 1.259, -1.78], [1.259, 3.777, -1.78], [3.777, 6.294, -1.78], [3.777, 1.259, -1.78], [3.777, 3.777, -1.78], [6.294, 6.294, -1.78], [6.294, 1.259, -1.78], [6.294, 3.777, -1.78], [1.259, 7.553, -0.89], [1.259, 2.518, -0.89], [1.259, 5.036, -0.89], [3.777, 7.553, -0.89], [3.777, 2.518, -0.89], [3.777, 5.036, -0.89], [6.294, 7.553, -0.89], [6.294, 2.518, -0.89], [6.294, 5.036, -0.89], [2.518, 5.036, 0.0], [2.518, 0.0, 0.0], [2.518, 2.518, 0.0], [5.036, 5.036, 0.0], [5.036, 0.0, 0.0], [5.036, 2.518, 0.0], [7.553, 5.036, 0.0], [7.553, 0.0, 0.0], [7.553, 2.518, 0.0], [2.518, 6.294, 0.89], [2.518, 1.259, 0.89], [2.518, 3.777, 0.89], [5.036, 6.294, 0.89], [5.036, 1.259, 0.89], [5.036, 3.777, 0.89], [7.553, 6.294, 0.89], [7.553, 1.259, 0.89], [7.553, 3.777, 0.89], [3.777, 3.777, 1.78], [3.777, 6.294, 1.78], [3.777, 1.259, 1.78], [6.294, 3.777, 1.78], [6.294, 6.294, 1.78], [6.294, 1.259, 1.78], [1.259, 3.777, 1.78], [1.259, 6.294, 1.78], [1.259, 1.259, 1.78], [3.777, 5.036, 2.67], [3.777, 7.553, 2.67], [3.777, 2.518, 2.67], [6.294, 5.036, 2.67], [6.294, 7.553, 2.67], [6.294, 2.518, 2.67], [1.259, 5.036, 2.67], [1.259, 7.553, 2.67], [1.259, 2.518, 2.67], [5.036, 2.518, 3.561], [5.036, 5.036, 3.561], [5.036, 0.0, 3.561], [7.553, 2.518, 3.561], [7.553, 5.036, 3.561], [7.553, 0.0, 3.561], [2.518, 2.518, 3.561], [2.518, 5.036, 3.561], [2.518, 0.0, 3.561], [7.552, 6.281, 4.437], [7.551, 1.272, 4.44], [5.038, 1.274, 4.438], [2.521, 6.278, 4.436], [5.041, 6.282, 4.44], [2.518, 1.274, 4.435], [5.035, 3.774, 4.467], [2.522, 3.778, 4.466], [0.005, 3.776, 4.469], [1.26, 6.28, 5.318], [3.777, 6.281, 5.318], [6.296, 1.274, 5.325], [6.3, 6.274, 5.322], [1.26, 1.271, 5.321], [3.775, 1.27, 5.321], [3.779, 3.779, 5.375], [1.265, 3.774, 5.366], [6.294, 3.776, 5.375], [6.296, -0.002, 6.152], [3.769, 7.551, 6.152], [1.258, 7.552, 6.157], [1.262, 5.04, 6.261], [3.774, 5.043, 6.27], [1.264, 2.51, 6.262], [3.778, 2.511, 6.269], [6.3, 5.037, 6.272], [6.295, 2.512, 6.276], [5.03, -0.004, 6.975], [2.509, 7.55, 7.01], [7.557, -0.005, 7.006], [2.51, 5.063, 7.16], [0.011, 5.054, 7.164], [2.514, 2.496, 7.164], [0.013, 2.494, 7.162], [5.039, 5.056, 7.181], [5.036, 2.493, 7.184], [5.031, 1.159, 7.954], [5.026, 6.391, 7.957], [2.506, 1.165, 7.996], [2.509, 6.385, 7.993], [-0.001, 6.383, 7.994], [0.004, 1.161, 7.993], [2.511, 3.782, 8.114], [7.556, 3.768, 8.119], [5.03, 3.774, 8.129], [3.79, 6.746, 8.785], [3.798, 0.802, 8.786], [6.26, 6.74, 8.784], [6.263, 0.791, 8.788], [1.251, 6.743, 8.852], [1.256, 0.812, 8.861], [3.745, 3.789, 8.978], [6.325, 3.752, 8.982], [1.258, 3.767, 9.058], [2.636, 5.428, 10.231], [2.696, 2.15, 10.256], [7.395, 5.407, 10.248], [7.399, 2.092, 10.257], [5.008, 7.488, 10.621], [5.037, 3.849, 10.751], [1.033, 3.737, 12.406], [2.739, 0.562, 12.416], [7.065, 6.912, 12.474], [5.718, 1.99, 12.498], [4.068, 5.515, 12.589], [3.376, 2.991, 13.776], [6.375, 4.513, 13.84], [1.772, 5.994, 13.868], [0.428, 1.491, 13.887], [4.883, 7.541, 14.048], [1.103, 3.748, 15.809], [5.637, 2.277, 15.822], [2.609, 0.741, 15.854], [7.153, 6.774, 15.86], [4.102, 5.233, 15.813], [1.837, 5.993, 17.419], [6.408, 4.5, 17.464], [3.338, 3.022, 17.48], [0.366, 1.51, 17.442], [4.875, 7.536, 17.449], [1.102, 3.759, 19.079], [5.637, 2.255, 19.03], [2.58, 0.732, 19.066], [7.175, 6.755, 19.074], [4.116, 5.262, 19.032]]}, "structure_relaxed_in_r2scan": {"lattice_angstrom": [[7.553, 0.0, 0.0], [0.0, 7.553, 0.0], [-2.632, 0.165, 34.943]], "species": ["Hf", "Hf", "Hf", "Hf", "Hf", "Pd", "Pd", "Pd", "Pd", "Pd", "Hf", "Hf", "Hf", "Hf", "Hf", "Hf", "C", "C", "C", "C", "C", "C", "C", "C", "C", "C", "C", "C", "C", "C", "C", "C", "C", "C", "C", "C", "C", "C", "C", "C", "C", "C", "C", "C", "C", "C", "C", "C", "C", "C", "C", "C", "C", "C", "C", "C", "C", "C", "C", "C", "C", "C", "C", "C", "C", "C", "C", "C", "C", "C", "C", "C", "C", "C", "C", "C", "C", "C", "C", "C", "C", "C", "C", "C", "C", "C", "C", "C", "C", "C", "C", "C", "C", "C", "C", "C", "C", "C", "C", "C", "C", "C", "C", "C", "C", "C", "C", "C", "C", "C", "C", "C", "C", "C", "C", "C", "C", "C", "C", "C", "C", "C", "C", "C", "C", "C", "C", "C", "C", "C", "C", "C", "C", "C", "C", "C", "C", "C", "C", "C", "C", "C", "C", "C", "C", "C", "C", "C", "C", "C", "C", "C", "C", "C", "C", "C", "C", "C", "C", "C", "C", "C", "C", "C", "C", "C", "C", "C", "C", "C", "C", "C", "C", "C", "C", "C", "C", "C", "C", "C", "C", "C", "C", "C", "C", "C", "C", "C", "C", "C", "C", "C", "C", "C", "C", "C", "C", "C", "C", "C", "C", "C", "C", "C", "C", "Hf", "Hf", "Hf", "Hf", "Hf", "Hf", "Pd", "Pd", "Pd", "Pd", "Pd", "Hf", "Hf", "Hf", "Hf", "Hf", "Hf", "Hf", "Hf", "Hf", "Hf", "Pd", "Pd", "Pd", "Pd", "Pd", "Hf", "Hf", "Hf", "Hf", "Hf"], "cartesian_positions_angstrom": [[-0.051, 7.415, -14.093], [1.497, 4.33, -13.859], [6.025, 2.946, -13.875], [3.0, 1.361, -13.877], [4.461, 5.856, -13.734], [1.924, 6.713, -12.559], [0.603, 2.016, -12.48], [5.56, 0.626, -12.502], [3.741, 3.434, -12.394], [6.949, 5.284, -12.436], [3.693, -0.009, -10.801], [0.018, 7.527, -10.59], [5.487, 2.365, -10.304], [2.125, 2.37, -10.256], [5.393, 5.204, -10.242], [2.111, 5.162, -10.305], [3.784, 3.783, -9.05], [3.79, 1.295, -9.01], [3.78, 6.28, -8.998], [6.736, 3.776, -8.853], [0.811, 3.776, -8.856], [6.749, 1.232, -8.793], [6.739, 6.319, -8.787], [0.811, 1.226, -8.79], [0.808, 6.307, -8.796], [3.776, 0.007, -8.139], [3.78, 2.535, -8.116], [3.783, 5.027, -8.114], [6.393, 5.029, -7.982], [6.392, 2.519, -7.983], [1.156, 2.521, -7.989], [1.16, 5.028, -7.989], [1.162, -0.007, -7.965], [6.39, 0.001, -7.962], [2.502, 7.56, -7.196], [5.052, 7.555, -7.193], [5.053, 2.533, -7.173], [2.498, 2.53, -7.178], [5.054, 5.04, -7.17], [2.499, 5.034, -7.179], [0.002, 2.528, -7.004], [0.001, 5.031, -7.004], [7.553, -0.005, -6.985], [2.512, 6.299, -6.28], [2.513, 3.781, -6.267], [2.508, 1.266, -6.279], [5.04, 1.262, -6.282], [5.052, 3.786, -6.264], [5.041, 6.302, -6.269], [0.003, 3.781, -6.15], [0.004, 6.291, -6.146], [7.548, 1.262, -6.156], [3.773, 6.3, -5.381], [3.782, 3.784, -5.378], [3.775, 1.266, -5.386], [1.276, 3.778, -5.32], [1.27, 1.264, -5.325], [6.281, 6.296, -5.319], [1.279, 6.296, -5.32], [6.285, 3.78, -5.316], [6.275, 1.265, -5.324], [3.777, 7.561, -4.476], [3.776, 5.042, -4.472], [3.776, 2.524, -4.474], [1.273, 2.52, -4.44], [6.281, 5.038, -4.438], [1.272, 7.558, -4.441], [6.281, 7.558, -4.441], [6.281, 2.522, -4.438], [1.273, 5.036, -4.44], [0.0, 0.0, -3.561], [0.0, 2.518, -3.561], [0.0, 5.036, -3.561], [2.518, 0.0, -3.561], [2.518, 2.518, -3.561], [2.518, 5.036, -3.561], [5.036, 0.0, -3.561], [5.036, 2.518, -3.561], [5.036, 5.036, -3.561], [0.0, 1.259, -2.67], [0.0, 3.777, -2.67], [0.0, 6.294, -2.67], [2.518, 1.259, -2.67], [2.518, 3.777, -2.67], [2.518, 6.294, -2.67], [5.036, 1.259, -2.67], [5.036, 3.777, -2.67], [5.036, 6.294, -2.67], [1.259, 6.294, -1.78], [1.259, 1.259, -1.78], [1.259, 3.777, -1.78], [3.777, 6.294, -1.78], [3.777, 1.259, -1.78], [3.777, 3.777, -1.78], [6.294, 6.294, -1.78], [6.294, 1.259, -1.78], [6.294, 3.777, -1.78], [1.259, 7.553, -0.89], [1.259, 2.518, -0.89], [1.259, 5.036, -0.89], [3.777, 7.553, -0.89], [3.777, 2.518, -0.89], [3.777, 5.036, -0.89], [6.294, 7.553, -0.89], [6.294, 2.518, -0.89], [6.294, 5.036, -0.89], [2.518, 5.036, 0.0], [2.518, 0.0, 0.0], [2.518, 2.518, 0.0], [5.036, 5.036, 0.0], [5.036, 0.0, 0.0], [5.036, 2.518, 0.0], [7.553, 5.036, 0.0], [7.553, 0.0, 0.0], [7.553, 2.518, 0.0], [2.518, 6.294, 0.89], [2.518, 1.259, 0.89], [2.518, 3.777, 0.89], [5.036, 6.294, 0.89], [5.036, 1.259, 0.89], [5.036, 3.777, 0.89], [7.553, 6.294, 0.89], [7.553, 1.259, 0.89], [7.553, 3.777, 0.89], [3.777, 3.777, 1.78], [3.777, 6.294, 1.78], [3.777, 1.259, 1.78], [6.294, 3.777, 1.78], [6.294, 6.294, 1.78], [6.294, 1.259, 1.78], [1.259, 3.777, 1.78], [1.259, 6.294, 1.78], [1.259, 1.259, 1.78], [3.777, 5.036, 2.67], [3.777, 7.553, 2.67], [3.777, 2.518, 2.67], [6.294, 5.036, 2.67], [6.294, 7.553, 2.67], [6.294, 2.518, 2.67], [1.259, 5.036, 2.67], [1.259, 7.553, 2.67], [1.259, 2.518, 2.67], [5.036, 2.518, 3.561], [5.036, 5.036, 3.561], [5.036, 0.0, 3.561], [7.553, 2.518, 3.561], [7.553, 5.036, 3.561], [7.553, 0.0, 3.561], [2.518, 2.518, 3.561], [2.518, 5.036, 3.561], [2.518, 0.0, 3.561], [7.552, 6.28, 4.44], [7.556, 1.272, 4.44], [5.041, 1.272, 4.442], [2.516, 6.28, 4.44], [5.035, 6.28, 4.441], [2.524, 1.272, 4.438], [5.038, 3.777, 4.475], [2.522, 3.777, 4.473], [0.002, 3.777, 4.473], [1.257, 6.282, 5.32], [3.775, 6.275, 5.322], [6.3, 1.277, 5.324], [6.294, 6.281, 5.323], [1.265, 1.272, 5.315], [3.78, 1.271, 5.322], [3.779, 3.775, 5.383], [1.261, 3.772, 5.377], [6.297, 3.78, 5.383], [6.295, 0.002, 6.151], [3.777, 7.549, 6.15], [1.26, 7.555, 6.153], [1.262, 5.042, 6.265], [3.779, 5.039, 6.279], [1.262, 2.504, 6.268], [3.784, 2.509, 6.274], [6.296, 5.045, 6.277], [6.296, 2.516, 6.276], [5.034, 0.001, 6.989], [2.514, 7.554, 7.002], [7.557, 0.002, 7.003], [2.514, 5.054, 7.178], [0.009, 5.054, 7.175], [2.519, 2.494, 7.171], [0.007, 2.495, 7.176], [5.039, 5.052, 7.196], [5.04, 2.502, 7.193], [5.038, 1.167, 7.964], [5.03, 6.391, 7.967], [2.513, 1.157, 7.986], [2.512, 6.396, 7.987], [0.005, 6.398, 7.985], [0.007, 1.158, 7.989], [2.513, 3.769, 8.113], [7.572, 3.773, 8.116], [5.043, 3.778, 8.14], [3.79, 6.749, 8.796], [3.805, 0.817, 8.79], [6.265, 6.745, 8.789], [6.269, 0.806, 8.795], [1.26, 6.741, 8.856], [1.261, 0.816, 8.859], [3.764, 3.773, 9.0], [6.331, 3.763, 9.01], [1.268, 3.769, 9.048], [2.647, 5.446, 10.306], [2.688, 2.161, 10.245], [7.408, 5.427, 10.254], [7.402, 2.069, 10.306], [5.011, 7.535, 10.591], [5.03, 3.859, 10.801], [0.932, 3.806, 12.397], [2.764, 0.6, 12.435], [7.052, 6.95, 12.479], [5.657, 1.988, 12.5], [4.193, 5.625, 12.561], [3.34, 3.088, 13.742], [6.399, 4.549, 13.87], [1.811, 6.054, 13.858], [0.427, 1.527, 13.878], [4.895, 7.603, 14.093], [1.119, 3.801, 15.819], [5.642, 2.329, 15.825], [2.608, 0.823, 15.842], [7.185, 6.81, 15.863], [4.107, 5.276, 15.831], [1.88, 6.08, 17.453], [6.378, 4.567, 17.467], [3.383, 3.035, 17.5], [0.35, 1.524, 17.472], [4.895, 7.574, 17.472], [1.119, 3.808, 19.126], [5.665, 2.318, 19.078], [2.588, 0.765, 19.116], [7.195, 6.782, 19.115], [4.099, 5.294, 19.104]]}}, {"contact_face": "(001)", "contact_strains_percent": [-2.6, -2.6], "area_angstrom2": 50.7, "formula": "C148Hf30Pd15", "electron_barrier_eV": 4.18, "hole_barrier_eV": 1.11, "interface_energy_J_per_m2": 3.0, "rough_electron_barriers_at_the_semiconductors_upper_and_lower_faces_from_the_field_in_its_middle_eV": [4.42, 3.95], "k_mesh": [4, 4, 1], "largest_force_eV_per_angstrom": 0.211, "relaxation_settled": true, "thickest_mixed_layer_angstrom": 0.3, "contact_atoms": 45, "contact_atoms_over_3.6_angstrom_from_the_semiconductors": 29, "structure_from_the_learned_potential": {"lattice_angstrom": [[5.035, 5.035, 0.0], [-5.035, 5.035, 0.0], [0.627, 2.561, 33.822]], "species": ["Pd", "Pd", "Pd", "Pd", "Pd", "Hf", "Hf", "Hf", "Hf", "C", "Hf", "C", "C", "C", "C", "C", "C", "C", "C", "C", "C", "C", "C", "C", "C", "C", "C", "C", "C", "C", "C", "C", "C", "C", "C", "C", "C", "C", "C", "C", "C", "C", "C", "C", "C", "C", "C", "C", "C", "C", "C", "C", "C", "C", "C", "C", "C", "C", "C", "C", "C", "C", "C", "C", "C", "C", "C", "C", "C", "C", "C", "C", "C", "C", "C", "C", "C", "C", "C", "C", "C", "C", "C", "C", "C", "C", "C", "C", "C", "C", "C", "C", "C", "C", "C", "C", "C", "C", "C", "C", "C", "C", "C", "C", "C", "C", "C", "C", "C", "C", "C", "C", "C", "C", "C", "C", "C", "C", "C", "C", "C", "C", "C", "C", "C", "C", "C", "C", "C", "C", "C", "C", "C", "C", "C", "C", "C", "C", "C", "C", "C", "C", "C", "C", "C", "C", "C", "C", "C", "C", "C", "C", "C", "C", "C", "C", "C", "C", "Hf", "Hf", "Hf", "Hf", "Hf", "Pd", "Pd", "Pd", "Pd", "Pd", "Hf", "Hf", "Hf", "Hf", "Hf", "Hf", "Hf", "Hf", "Hf", "Hf", "Pd", "Pd", "Pd", "Pd", "Pd", "Hf", "Hf", "Hf", "Hf", "Hf", "Hf", "Hf", "Hf", "Hf", "Hf"], "cartesian_positions_angstrom": [[-1.082, 2.192, -11.54], [0.863, 8.031, -11.469], [-0.162, 5.261, -11.439], [2.852, 4.238, -11.347], [-3.061, 6.514, -11.23], [-0.025, 0.127, -9.677], [-2.264, 4.458, -9.621], [2.261, 6.258, -9.459], [0.442, 3.45, -9.41], [0.965, 8.195, -9.291], [-1.231, 7.472, -8.96], [-1.281, 2.532, -8.128], [3.737, 4.874, -8.032], [-1.18, 5.261, -8.004], [1.251, 5.005, -8.001], [1.147, 7.551, -7.987], [-3.717, 5.512, -7.945], [1.342, 2.084, -7.909], [2.524, 7.533, -7.207], [2.521, 4.98, -7.162], [-0.047, 2.508, -7.175], [-0.021, 0.048, -7.166], [-2.464, 5.092, -7.145], [0.016, 5.09, -7.146], [0.034, 7.543, -7.067], [-2.543, 7.481, -7.051], [-2.524, 3.801, -6.277], [0.003, 8.817, -6.262], [2.504, 3.723, -6.232], [2.526, 6.285, -6.255], [-0.005, 3.786, -6.262], [-0.058, 1.266, -6.236], [0.024, 6.317, -6.194], [-2.464, 6.295, -6.162], [-1.251, 3.786, -5.37], [-3.773, 3.781, -5.36], [-1.253, 8.816, -5.349], [1.246, 3.766, -5.347], [3.755, 6.307, -5.351], [1.273, 6.288, -5.34], [-3.786, 6.288, -5.335], [-1.238, 6.299, -5.303], [-3.783, 5.04, -4.456], [3.772, 5.036, -4.457], [-1.273, 2.531, -4.461], [1.265, 5.026, -4.458], [1.271, 7.549, -4.454], [1.251, 2.512, -4.455], [-1.25, 5.037, -4.446], [-1.254, 7.562, -4.436], [0.0, 0.0, -3.561], [0.0, 2.518, -3.561], [-2.518, 2.518, -3.561], [-2.518, 5.036, -3.561], [2.518, 2.518, -3.561], [2.518, 5.036, -3.561], [0.0, 5.036, -3.561], [0.0, 7.553, -3.561], [0.0, 1.259, -2.67], [0.0, 3.777, -2.67], [-2.518, 3.777, -2.67], [-2.518, 6.294, -2.67], [2.518, 3.777, -2.67], [2.518, 6.294, -2.67], [0.0, 6.294, -2.67], [0.0, 8.812, -2.67], [-3.777, 3.777, -1.78], [1.259, 1.259, -1.78], [-1.259, 1.259, -1.78], [-1.259, 3.777, -1.78], [-1.259, 6.294, -1.78], [3.777, 3.777, -1.78], [1.259, 3.777, -1.78], [1.259, 6.294, -1.78], [-3.777, 5.036, -0.89], [1.259, 2.518, -0.89], [-1.259, 2.518, -0.89], [-1.259, 5.036, -0.89], [-1.259, 7.553, -0.89], [3.777, 5.036, -0.89], [1.259, 5.036, -0.89], [1.259, 7.553, -0.89], [-2.518, 2.518, 0.0], [-2.518, 5.036, 0.0], [0.0, 0.0, 0.0], [0.0, 2.518, 0.0], [0.0, 5.036, 0.0], [0.0, 7.553, 0.0], [2.518, 2.518, 0.0], [2.518, 5.036, 0.0], [-2.518, 3.777, 0.89], [-2.518, 6.294, 0.89], [0.0, 1.259, 0.89], [0.0, 3.777, 0.89], [0.0, 6.294, 0.89], [0.0, 8.812, 0.89], [2.518, 3.777, 0.89], [2.518, 6.294, 0.89], [-1.259, 1.259, 1.78], [-1.259, 3.777, 1.78], [-3.777, 3.777, 1.78], [1.259, 1.259, 1.78], [1.259, 3.777, 1.78], [1.259, 6.294, 1.78], [-1.259, 6.294, 1.78], [3.777, 3.777, 1.78], [-1.259, 2.518, 2.67], [-1.259, 5.036, 2.67], [-3.777, 5.036, 2.67], [1.259, 2.518, 2.67], [1.259, 5.036, 2.67], [1.259, 7.553, 2.67], [-1.259, 7.553, 2.67], [3.777, 5.036, 2.67], [0.0, 0.0, 3.561], [0.0, 2.518, 3.561], [-2.518, 2.518, 3.561], [-2.518, 5.036, 3.561], [2.518, 2.518, 3.561], [2.518, 5.036, 3.561], [0.0, 5.036, 3.561], [0.0, 7.553, 3.561], [-0.005, 3.769, 4.422], [0.002, 8.816, 4.415], [-2.515, 3.774, 4.433], [2.518, 3.779, 4.438], [2.522, 6.298, 4.471], [-2.514, 6.294, 4.466], [0.003, 6.296, 4.481], [0.0, 1.258, 4.488], [-1.239, 3.773, 5.302], [1.229, 3.774, 5.296], [-1.229, 8.827, 5.294], [1.238, 8.817, 5.295], [1.287, 6.289, 5.374], [-1.283, 6.301, 5.378], [3.757, 6.294, 5.394], [-3.75, 6.296, 5.395], [1.263, 4.976, 6.226], [-1.283, 5.0, 6.216], [1.277, 7.589, 6.216], [-1.265, 7.625, 6.22], [-1.273, 2.553, 6.254], [1.276, 2.571, 6.259], [3.748, 4.991, 6.253], [-3.754, 4.999, 6.256], [2.517, 4.63, 7.09], [-2.506, 4.709, 7.083], [-2.533, 2.844, 7.079], [-0.017, 5.015, 7.105], [2.522, 2.93, 7.086], [0.015, 7.569, 7.105], [0.004, 2.534, 7.168], [5.023, 5.012, 7.162], [0.001, 6.289, 7.905], [0.006, 1.255, 7.99], [-0.059, 3.854, 8.019], [0.061, 8.736, 8.016], [1.613, 5.506, 9.015], [-1.607, 7.094, 9.006], [-2.512, 3.779, 9.091], [0.358, 2.658, 9.629], [4.693, 4.896, 9.629], [-3.162, 5.782, 11.031], [-1.854, 1.765, 11.033], [2.529, 3.774, 11.114], [-0.437, 4.826, 11.212], [0.462, 7.743, 11.197], [4.556, 4.808, 12.939], [-1.485, 6.825, 12.947], [-2.512, 3.766, 12.866], [1.507, 5.746, 12.947], [0.498, 2.724, 12.941], [-1.51, 1.759, 15.025], [2.529, 3.769, 15.029], [-3.513, 5.774, 15.021], [0.523, 7.812, 15.026], [-0.508, 4.755, 15.021], [-2.511, 3.78, 16.851], [1.494, 5.776, 16.777], [0.51, 2.756, 16.799], [4.56, 4.788, 16.816], [-1.5, 6.778, 16.758], [-1.497, 1.744, 18.56], [2.518, 3.76, 18.564], [-3.506, 5.78, 18.596], [0.487, 7.785, 18.577], [-0.49, 4.778, 18.602], [-2.493, 3.719, 20.652], [1.514, 5.797, 20.673], [0.542, 2.737, 20.683], [4.517, 4.782, 20.67], [-1.538, 6.819, 20.715]]}, "structure_relaxed_in_r2scan": {"lattice_angstrom": [[5.035, 5.035, 0.0], [-5.035, 5.035, 0.0], [0.634, 2.561, 33.762]], "species": ["Pd", "Pd", "Pd", "Pd", "Pd", "Hf", "Hf", "Hf", "Hf", "C", "Hf", "C", "C", "C", "C", "C", "C", "C", "C", "C", "C", "C", "C", "C", "C", "C", "C", "C", "C", "C", "C", "C", "C", "C", "C", "C", "C", "C", "C", "C", "C", "C", "C", "C", "C", "C", "C", "C", "C", "C", "C", "C", "C", "C", "C", "C", "C", "C", "C", "C", "C", "C", "C", "C", "C", "C", "C", "C", "C", "C", "C", "C", "C", "C", "C", "C", "C", "C", "C", "C", "C", "C", "C", "C", "C", "C", "C", "C", "C", "C", "C", "C", "C", "C", "C", "C", "C", "C", "C", "C", "C", "C", "C", "C", "C", "C", "C", "C", "C", "C", "C", "C", "C", "C", "C", "C", "C", "C", "C", "C", "C", "C", "C", "C", "C", "C", "C", "C", "C", "C", "C", "C", "C", "C", "C", "C", "C", "C", "C", "C", "C", "C", "C", "C", "C", "C", "C", "C", "C", "C", "C", "C", "C", "C", "C", "C", "C", "C", "Hf", "Hf", "Hf", "Hf", "Hf", "Pd", "Pd", "Pd", "Pd", "Pd", "Hf", "Hf", "Hf", "Hf", "Hf", "Hf", "Hf", "Hf", "Hf", "Hf", "Pd", "Pd", "Pd", "Pd", "Pd", "Hf", "Hf", "Hf", "Hf", "Hf", "Hf", "Hf", "Hf", "Hf", "Hf"], "cartesian_positions_angstrom": [[-1.053, 2.204, -11.544], [0.818, 7.995, -11.466], [-0.14, 5.267, -11.458], [2.876, 4.228, -11.401], [-3.09, 6.492, -11.328], [-0.016, 0.098, -9.696], [-2.283, 4.47, -9.681], [2.291, 6.233, -9.473], [0.394, 3.446, -9.403], [1.017, 8.2, -9.255], [-1.267, 7.467, -8.975], [-1.274, 2.539, -8.076], [3.74, 4.938, -8.025], [-1.208, 5.16, -7.99], [1.243, 5.026, -8.005], [1.169, 7.568, -7.974], [-3.721, 5.515, -7.948], [1.332, 2.09, -7.919], [2.523, 7.535, -7.184], [2.504, 5.003, -7.16], [-0.035, 2.505, -7.156], [-0.006, 0.046, -7.156], [-2.485, 5.082, -7.125], [0.018, 5.072, -7.139], [0.028, 7.551, -7.08], [-2.54, 7.48, -7.067], [-2.532, 3.797, -6.262], [0.004, 8.824, -6.259], [2.499, 3.734, -6.252], [2.519, 6.283, -6.24], [-0.002, 3.784, -6.248], [-0.038, 1.263, -6.22], [0.018, 6.316, -6.202], [-2.465, 6.294, -6.167], [-1.262, 3.776, -5.36], [-3.774, 3.784, -5.355], [-1.264, 8.815, -5.361], [1.252, 3.771, -5.347], [3.76, 6.294, -5.34], [1.268, 6.294, -5.332], [-3.777, 6.289, -5.328], [-1.231, 6.292, -5.31], [-3.781, 5.035, -4.448], [3.77, 5.031, -4.454], [-1.266, 2.519, -4.456], [1.262, 5.032, -4.451], [1.263, 7.56, -4.452], [1.255, 2.514, -4.448], [-1.253, 5.033, -4.444], [-1.252, 7.557, -4.446], [0.0, 0.0, -3.561], [0.0, 2.518, -3.561], [-2.518, 2.518, -3.561], [-2.518, 5.036, -3.561], [2.518, 2.518, -3.561], [2.518, 5.036, -3.561], [0.0, 5.036, -3.561], [0.0, 7.553, -3.561], [0.0, 1.259, -2.67], [0.0, 3.777, -2.67], [-2.518, 3.777, -2.67], [-2.518, 6.294, -2.67], [2.518, 3.777, -2.67], [2.518, 6.294, -2.67], [0.0, 6.294, -2.67], [0.0, 8.812, -2.67], [-3.777, 3.777, -1.78], [1.259, 1.259, -1.78], [-1.259, 1.259, -1.78], [-1.259, 3.777, -1.78], [-1.259, 6.294, -1.78], [3.777, 3.777, -1.78], [1.259, 3.777, -1.78], [1.259, 6.294, -1.78], [-3.777, 5.036, -0.89], [1.259, 2.518, -0.89], [-1.259, 2.518, -0.89], [-1.259, 5.036, -0.89], [-1.259, 7.553, -0.89], [3.777, 5.036, -0.89], [1.259, 5.036, -0.89], [1.259, 7.553, -0.89], [-2.518, 2.518, 0.0], [-2.518, 5.036, 0.0], [0.0, 0.0, 0.0], [0.0, 2.518, 0.0], [0.0, 5.036, 0.0], [0.0, 7.553, 0.0], [2.518, 2.518, 0.0], [2.518, 5.036, 0.0], [-2.518, 3.777, 0.89], [-2.518, 6.294, 0.89], [0.0, 1.259, 0.89], [0.0, 3.777, 0.89], [0.0, 6.294, 0.89], [0.0, 8.812, 0.89], [2.518, 3.777, 0.89], [2.518, 6.294, 0.89], [-1.259, 1.259, 1.78], [-1.259, 3.777, 1.78], [-3.777, 3.777, 1.78], [1.259, 1.259, 1.78], [1.259, 3.777, 1.78], [1.259, 6.294, 1.78], [-1.259, 6.294, 1.78], [3.777, 3.777, 1.78], [-1.259, 2.518, 2.67], [-1.259, 5.036, 2.67], [-3.777, 5.036, 2.67], [1.259, 2.518, 2.67], [1.259, 5.036, 2.67], [1.259, 7.553, 2.67], [-1.259, 7.553, 2.67], [3.777, 5.036, 2.67], [0.0, 0.0, 3.561], [0.0, 2.518, 3.561], [-2.518, 2.518, 3.561], [-2.518, 5.036, 3.561], [2.518, 2.518, 3.561], [2.518, 5.036, 3.561], [0.0, 5.036, 3.561], [0.0, 7.553, 3.561], [-0.008, 3.773, 4.425], [0.007, 8.815, 4.425], [-2.518, 3.776, 4.442], [2.518, 3.777, 4.435], [2.525, 6.29, 4.462], [-2.524, 6.299, 4.462], [-0.001, 6.295, 4.471], [0.004, 1.259, 4.484], [-1.252, 3.774, 5.315], [1.225, 3.774, 5.296], [-1.225, 8.817, 5.298], [1.251, 8.813, 5.315], [1.285, 6.281, 5.359], [-1.286, 6.306, 5.361], [3.761, 6.283, 5.387], [-3.757, 6.306, 5.392], [1.257, 4.98, 6.217], [-1.288, 5.02, 6.22], [1.288, 7.567, 6.221], [-1.256, 7.608, 6.216], [-1.28, 2.533, 6.266], [1.268, 2.574, 6.25], [3.767, 4.983, 6.249], [-3.755, 5.017, 6.266], [2.524, 4.614, 7.084], [-2.504, 4.829, 7.091], [-2.53, 2.722, 7.092], [-0.037, 5.03, 7.098], [2.512, 2.938, 7.084], [0.037, 7.558, 7.098], [0.007, 2.536, 7.161], [5.028, 5.018, 7.161], [0.001, 6.294, 7.922], [-0.0, 1.259, 7.998], [-0.086, 3.863, 8.023], [0.085, 8.726, 8.022], [1.647, 5.503, 8.967], [-1.648, 7.081, 8.966], [-2.519, 3.776, 9.029], [0.377, 2.656, 9.61], [4.658, 4.896, 9.612], [-3.194, 5.78, 11.057], [-1.838, 1.77, 11.054], [2.518, 3.773, 11.144], [-0.476, 4.824, 11.211], [0.48, 7.767, 11.218], [4.543, 4.804, 12.886], [-1.495, 6.831, 12.913], [-2.512, 3.773, 12.837], [1.503, 5.753, 12.912], [0.498, 2.743, 12.886], [-1.502, 1.765, 14.961], [2.522, 3.775, 14.973], [-3.525, 5.779, 14.955], [0.523, 7.817, 14.974], [-0.515, 4.763, 14.973], [-2.504, 3.772, 16.794], [1.495, 5.786, 16.727], [0.514, 2.76, 16.756], [4.54, 4.786, 16.765], [-1.5, 6.79, 16.691], [-1.498, 1.752, 18.528], [2.514, 3.757, 18.52], [-3.502, 5.793, 18.555], [0.491, 7.803, 18.544], [-0.492, 4.796, 18.572], [-2.481, 3.746, 20.606], [1.514, 5.812, 20.61], [0.532, 2.749, 20.628], [4.526, 4.776, 20.59], [-1.537, 6.82, 20.687]]}}], "notes_on_the_results": {"notes": ["the search could add or remove atoms at the chemical potentials given, as if from a reservoir, and the interface energy includes what that gained; had the two crystals been their only source, with pure elements left over, the same cells would give 2.90 J/m², or less if those elements reacted in turn"]}, "run_times": ["structure search with the learned potential PET-MAD, 2 runs (193 to 236 atoms): 1,536 to 1,736 s each on 16 vCPUs (AMD EPYC).", "r²SCAN relaxation in our DFT code, 2 runs (193 to 236 atoms): 876 to 1,514 s each on 16 vCPUs (Intel Xeon).", "r²SCAN single point in our DFT code (236 atoms): 2,311 s on 16 vCPUs (Intel Xeon).", "r²SCAN single point in our DFT code (193 atoms): 263 s on 16 vCPUs (Intel Xeon)."]}